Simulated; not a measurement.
{"formula": "LaScTeO6", "space_group": "P-31c", "property": "lattice thermal conductivity", "of": {"temperature_K": 300}, "method": {"name": "the phonons' Boltzmann equation with three-phonon, four-phonon and isotope scattering, and wave-like tunnelling between branches, on forces from r²SCAN", "program": "The DFT code, phono3py 4.13 and FourPhonon 1.3, with our own scripts for the force constants", "known_error": "In our test of r²SCAN near 300 K on 44 crystals that are bonded in three dimensions, it lay typically 13% above single crystals' measured values and 50% above polycrystals', and one in ten was off by a factor of 2."}, "notes": ["The crystal is taken as perfectly ordered, and any mixing of its elements on one kind of site, as in a solid solution, would usually lower the conductivity, and greatly if their masses differ widely.", "The conductivity is a mean over directions, for the perfect lattice as it is at 0 K, whether or not that survives to this temperature.", "The force constants were fitted to the forces in 78 randomly displaced supercells, with Born charges found by perturbation theory with r²SCAN.", "The strongest bonds set the cubic forces' share, which says little of a loosely held atom.", "The carriers' medians are weighted by the heat that each mode carries, and that of the free path needn't be the product of the other two. These medians follow whichever modes still carry the heat, so more scattering can raise them.", "Branches are counted from the lowest at each wavevector.", "The phonons' mesh has 405 wavevectors, and a listed mode's share of the heat is that of all its equivalent wavevectors together. The modes nearest Γ also stand for the longer waves that the mesh misses, so their shares, and those of the lowest frequencies, depend on the mesh.", "Tunnelling between branches is in the conductivity, and is left out of the shares of the heat and of the medians.", "Wavevectors q are in the reciprocal axes of the conventional cell.", "The values leave out spin–orbit coupling.", "The remaining notes are on the crystal's structure and ground state.", "The gap in r²SCAN is typically 20 to 30% too narrow, by our tests."], "caution": "Some of these results are doubtful; see the notes after them.", "values": {"conductivity_W_per_m_K": 5.8, "conductivity_by_axis_W_per_m_K": {"a": 6.2, "b": 6.2, "c": 5.1}, "isotopically_pure_conductivity_W_per_m_K": 5.8, "conductivity_in_100_nm_grains_W_per_m_K": 4.3, "conductivity_by_axis_within_one_100_nm_grain_W_per_m_K": {"a": 4.5, "b": 4.5, "c": 3.9}, "frequency_below_which_heat_is_carried_in_100_nm_grains_cm-1": {"50%": 72, "90%": 305}, "percent_of_heat_by_the_lowest_three_branches_in_100_nm_grains": 54, "lattice_thermal_diffusivity_mm2_per_s": 2.6, "isochoric_heat_capacity_MJ_per_m3_K": 2.22, "heat_carriers": {"median_free_path_nm": 21, "median_speed_km_per_s": 2.7, "median_lifetime_ps": 8.1, "percent_of_heat_capacity_that_carries_half_the_heat": 1.8}, "frequency_below_which_heat_is_carried_cm-1": {"50%": 63, "90%": 238}, "percent_of_heat_by_frequency_cm-1": {"0 to 50": 27, "50 to 100": 51, "100 to 150": 7, "150 to 200": 3, "200 to 250": 3, "250 to 300": 2, "300 to 350": 5, "over 350": 3}, "percent_of_heat_by_branch": {"1": 22, "2": 21, "3": 21, "4": 7, "5": 7, "6": 2, "7 to 54": 20}, "modes_that_carry_the_most_heat": [{"branch": 3, "at": "q = (1/9, 0, 0)", "equivalent_wavevectors": 6, "frequency_cm-1": 53, "speed_km_per_s": 6.3, "lifetime_ps": 19, "percent_of_heat": 6.5}, {"branch": 1, "at": "q = (1/9, 0, 1/5)", "equivalent_wavevectors": 12, "frequency_cm-1": 31, "speed_km_per_s": 3.0, "lifetime_ps": 49, "percent_of_heat": 6.1}, {"branch": 3, "at": "q = (1/9, 0, 1/5)", "equivalent_wavevectors": 12, "frequency_cm-1": 63, "speed_km_per_s": 5.7, "lifetime_ps": 9.7, "percent_of_heat": 4.2}, {"branch": 2, "at": "q = (1/9, 0, 1/5)", "equivalent_wavevectors": 12, "frequency_cm-1": 33, "speed_km_per_s": 3.6, "lifetime_ps": 23, "percent_of_heat": 4.1}, {"branch": 2, "at": "q = (1/9, 0, 0)", "equivalent_wavevectors": 6, "frequency_cm-1": 31, "speed_km_per_s": 3.8, "lifetime_ps": 25, "percent_of_heat": 3.0}, {"branch": 3, "at": "q = (0, 0, 1/5)", "equivalent_wavevectors": 2, "frequency_cm-1": 35, "speed_km_per_s": 5.2, "lifetime_ps": 39, "percent_of_heat": 2.5}, {"branch": 1, "at": "q = (1/9, 0, 0)", "equivalent_wavevectors": 6, "frequency_cm-1": 21, "speed_km_per_s": 2.5, "lifetime_ps": 42, "percent_of_heat": 2.1}, {"branch": 2, "at": "q = (1/9, 1/9, 0)", "equivalent_wavevectors": 6, "frequency_cm-1": 46, "speed_km_per_s": 3.3, "lifetime_ps": 22, "percent_of_heat": 1.4}], "heat_capacity_weighted_anharmonic_linewidth_percent_of_frequency": 1.4, "cubic_forces_at_classical_thermal_displacements_percent_of_harmonic": 14, "four_phonon_percent_of_heat_carrying_phonons_scattering": 4, "tunnelling_percent_of_conductivity": 5}, "structure": {"cell": {"a": 5.348, "c": 10.247}, "sites": [["La", "2b", 0, 0, 0], ["Sc", "2c", "1/3", "2/3", 0.25], ["Te", "2d", "2/3", "1/3", 0.25], ["O", "12i", 0.0249, 0.3809, 0.6437]], "relaxed_in": "r²SCAN", "starting_structure": "a calculated one from the Alexandria database"}, "ground_state": {"method": "r²SCAN", "program": "dft", "energy_above_hull_meV_per_atom": 7, "magnetic_order": "none"}, "notes_on_the_results": {"notes": ["The conductivity would be 4% higher without four-phonon scattering, and unchanged in the relaxation-time approximation.", "Our own correction for the longest sound waves, which phono3py's mesh samples poorly, gives 11% of the conductivity.", "The grains' walls are taken to scatter every phonon. The conductivity in grains includes 0.30 W/(m K) of tunnelling, which was calculated again with the walls' scattering added to the modes' widths. The values by axis within one grain include tunnelling.", "Tunnelling isn't calculated again for the mean values without four-phonon scattering and with one isotope of each element, but is held at 0.30 W/(m K).", "By the fitted force constants, the lowest optical mode at Γ is 91 cm⁻¹, moving the atoms mostly perpendicular to c, with 48% of its kinetic energy on Te, 36% on O and 16% on Sc; and the lowest mode of the waves that double the cell, at M, is 19 cm⁻¹, moving the atoms mostly perpendicular to c, with 61% of its kinetic energy on La, 16% on O, 11% on Sc and 11% on Te. Under 40 cm⁻¹ the fit can be off by tens of cm⁻¹, and can hide a weak instability. A mode can be low because its atoms are heavy, so these shares needn't show which atom is held most loosely.", "A separate calculation of its harmonic spectrum, by frozen waves, found no imaginary mode at its own wavevectors."]}, "run_times": {"this_property": ["Drawing of randomly displaced supercells: 2 s on 4 vCPUs (AMD EPYC).", "r²SCAN single point, 76 runs: from 8 s (54 atoms, 2×2×2 k-mesh) to 27 s (90 atoms, 2×2×2 k-mesh) on 16 vCPUs (AMD EPYC), summing to 19 min.", "r²SCAN single point, 6 runs (54 atoms, 6 k-points): 22 to 33 s each on 4 vCPUs (AMD EPYC), summing to 2.7 min.", "r²SCAN DFPT permittivity and Born charges with their ground state (18 atoms, 48 k-points, further k-points of its own for the field's response): 14 s on 16 vCPUs (AMD EPYC).", "phono3py and FourPhonon, phonon Boltzmann transport with three-phonon scattering and randomly sampled four-phonon processes, after a fit of force constants to given forces (18 atoms, 405 three-phonon q-points): 3.5 min on 16 vCPUs (Intel Xeon).", "Together these used 6.3 vCPU-hours."]}}